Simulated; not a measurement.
{"formula": "Y3C5", "space_group": "P4/mmm", "property": "plasma frequency and Fermi velocity", "method": {"name": "r²SCAN", "program": "The DFT code and BoltzTraP2 26.3.1", "known_error": "In our tests on 28 metals, its plasma frequencies missed the measured ones by 13% in the median and were mostly too high, most of all in the magnets Fe and FeSn, at 1.7 and 2.6 times the measured."}, "notes": ["BoltzTraP2 interpolated the bands from 1050 irreducible k-points. The sums over the Fermi surface are at 300 K, without spin–orbit coupling. The plasma frequency is Drude's, unscreened. All electrons are taken to have one mean free path λ, which isn't calculated. Correlations that make electrons heavier are left out."], "values": {"plasma_frequency_eV": 2.65, "rms_fermi_velocity_1e5_m_per_s": 4.81, "resistivity_times_mean_free_path_1e-16_ohm_m2": 37.4, "lowest_plasma_frequency_eV": 1.61, "highest_plasma_frequency_eV": 3.04, "resistivity_times_mean_free_path_along_best_axis_1e-16_ohm_m2": 28.8, "resistivity_times_mean_free_path_along_worst_axis_1e-16_ohm_m2": 92.7}, "structure": {"cell": {"a": 3.505, "c": 9.741}, "sites": [["Y", "1a", 0, 0, 0], ["Y", "2h", 0.5, 0.5, 0.3033], ["C", "1b", 0, 0, 0.5], ["C", "2g", 0, 0, 0.3626], ["C", "2h", 0.5, 0.5, 0.07]], "relaxed_in": "r²SCAN", "starting_structure": "a calculated one from the Alexandria database"}, "ground_state": {"method": "r²SCAN", "program": "dft", "energy_above_hull_meV_per_atom": 93, "magnetic_order": "none"}, "notes_on_the_results": {"notes": ["The plasma frequency is 3.04 eV in the ab plane and 1.61 along c, with a root mean square of 2.65. On their own k-mesh, these sums have 0.17 states per eV and atom at the Fermi level.", "The resistivity times λ is 28.8 × 10⁻¹⁶ Ω m² in the ab plane and 92.7 along c, with a harmonic mean of 37.4."]}, "run_times": {"this_property": ["r²SCAN single point with band energies, 2 runs (8 atoms, 384 k-points): 10 s (bands at 72 k-points) and 13 s (bands at 168 k-points) on 4 vCPUs (AMD EPYC).", "r²SCAN single point with band energies, 5 runs (8 atoms, 384 k-points): from 7 s (bands at 420 k-points) to 13 s (bands at 1,050 k-points) on 16 vCPUs (AMD EPYC), summing to 49 s.", "BoltzTraP2, band interpolation and Boltzmann transport, 4 runs (8 atoms): from 3 s (5 bands, 72 irreducible k-points) to 10 s (7 bands, 1,050 irreducible k-points) on 4 vCPUs (Intel Xeon), summing to 22 s.", "Together these used 16 vCPU-minutes."]}}